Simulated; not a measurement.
{"formula": "Na2MnSiO4", "space_group": "Pc", "property": "effective masses", "method": {"name": "r²SCAN+U without spin–orbit coupling or phonons, as the bare bands' conductivity masses, averaged over each edge's carriers at 300 K", "program": "The DFT code and BoltzTraP2 26.3.1"}, "notes": ["A carrier's mass is the harmonic mean over directions.", "The distance to the next band is the least at one k-point, among the states within 0.1 eV of the edge.", "The moments are held in their order, which a real crystal may have lost at 300 K. Another order, even of nearly the same energy, can halve or double a heavy mass.", "These masses can depend strongly on the U, and with the same U two codes differed by a quarter in one of our tests. Real carriers in such a crystal may hop as small polarons, which are left out.", "The remaining notes are on the crystal's structure and ground state.", "In our tests on oxides of divalent Mn or Ni, the gap in r²SCAN with a U was mostly too narrow, by up to 1.8 eV.", "r²SCAN+U can choose the wrong magnetic order, or give one to a crystal that really has none."], "caution": "Some of these results are doubtful; see the notes after them.", "structure": {"cell": {"a": 5.327, "b": 5.636, "c": 8.753, "beta": 127.24}, "sites": [["Na", "2a", 0, 0.1642, 0], ["Na", "2a", 0.2517, 0.3187, 0.7554], ["Mn", "2a", 0.7369, 0.3181, 0.2472], ["Si", "2a", 0.4858, 0.1843, 0.5016], ["O", "2a", 0.1601, 0.2036, 0.4811], ["O", "2a", 0.4206, 0.2959, 0.3075], ["O", "2a", 0.5884, 0.0953, 0.0224], ["O", "2a", 0.7641, 0.3312, 0.6946]], "relaxed_in": "r²SCAN+U (U = 1.7 eV on Mn)", "starting_structure": "a calculated one from the Open Quantum Materials Database"}, "values": {"electron_mass_mₑ": 0.46, "electron_masses_by_direction_mₑ": {"along b": 0.45, "across that direction": 0.47}, "electron_density_of_states_mass_mₑ": 0.46, "effective_density_of_conduction_states_at_300_K_per_cm3": 7.8e+18, "distance_to_the_next_conduction_band_of_its_spin_eV": 2.11, "hole_mass_mₑ": 22, "hole_masses_by_direction_mₑ": {"at 16° from the normal to the bc plane": 14, "along b": 26, "at 16° from c": 32}, "hole_density_of_states_mass_mₑ": 18, "effective_density_of_valence_states_at_300_K_per_cm3": 2e+21, "distance_to_the_next_valence_band_of_its_spin_eV": 0.0}, "ground_state": {"method": "r²SCAN+U", "program": "dft", "energy_above_hull_meV_per_atom": 0, "magnetic_order": "antiferromagnetic"}, "notes_on_the_results": {"notes": ["The magnetic cell is twice as large as the crystal's primitive cell. That folds the bands, so the next band can be the same one, brought from another wavevector."], "on_the_method": {"known_error": "We have no test on magnets or on bands as narrow as its holes', whose masses depend strongly on the functional and the U, and whose real carriers often hop as small polarons."}}, "run_times": {"this_property": ["r²SCAN+U single point with band energies, 6 runs (32 atoms, 120 k-points, spin-polarised): from 78 s (bands at 44 k-points) to 4.3 min (bands at 320 k-points) on 16 vCPUs (AMD EPYC), summing to 15 min.", "BoltzTraP2, band interpolation and Boltzmann transport (32 atoms, 14 bands, 384 irreducible k-points): 22 s on 4 vCPUs (AMD EPYC).", "Together these used 4.1 vCPU-hours."]}}